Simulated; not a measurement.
{"formula": "La2GaSn", "space_group": "P2_1/m", "property": "magnetic ground state among collinear orders", "method": {"name": "r²SCAN", "program": "dft", "known_error": "On metals with no moment on V to Ni or in an f shell in our tests, it told rightly whether a magnet has a net moment or is an antiferromagnet in 4 of 7, gave moments to 7 of 18 that have no magnetic order, and made weak magnets' moments several times too large. Its competing phases and elements may have used any of our builds. Put on one zero, their energies agreed within 0.13 meV per atom in nine of ten, but about one magnetic run in fifty ended in another state."}, "notes": ["The moments are spins alone, and a site's is that within a sphere whose radius is about 0.4 of its atom's shortest bond.", "A label such as La1 counts that element's sites, in the structure's order.", "The values with spin–orbit coupling rest on a further run, with no atom moved and the spins started along c. All the others leave it out.", "The polarisation is averaged over about 0.1 eV.", "r²SCAN can give a metal moments that are too large, or that the real one lacks, and can choose the wrong order."], "caution": "Some of these results are doubtful; see the notes after them.", "structure": {"cell": {"a": 6.367, "b": 4.354, "c": 9.201, "beta": 108.06}, "sites": [["La", "2e", 0.202, 0.25, 0.4245], ["La", "2e", 0.7212, 0.25, 0.9349], ["Ga", "2e", 0.1373, 0.25, 0.7872], ["Sn", "2e", 0.6373, 0.25, 0.2857]], "relaxed_in": "r²SCAN", "starting_structure": "a calculated one from the Alexandria database"}, "values": {"magnetic_order": "ferromagnetic", "kind_of_order_is_decided_in_this_method": false, "net_moment_μB_per_formula_unit": 1.01, "magnetisation_T": 0.097, "site_moments_μB": {"La1": 0.16, "La2": 0.19}, "spin_polarisation_at_fermi_level_percent": 32, "with_spin_orbit": {"sizes_of_spin_moments_μB": {"La": 0.17}, "net_spin_moment_μB_per_formula_unit": 0.97}, "without_it_on_the_same_k_points": {"sizes_of_spin_moments_μB": {"La": 0.17}, "net_spin_moment_μB_per_formula_unit": 0.97}, "list_of_orders": [{"order": "parallel spins", "energy_meV_per_magnetic_atom": 0}, {"order": "another order (0.2 μB on only half of the La)", "energy_meV_per_magnetic_atom": 3.4}, {"order": "spins opposed in all of the La1–La1 pairs at 3.94 Å, half of the La2–La2 pairs at 4.02 Å and none of the La1–La2 pairs at 4.83 Å (0.2 μB on only half of the La)", "energy_meV_per_magnetic_atom": 5.6}]}, "ground_state": {"method": "r²SCAN", "program": "dft", "energy_above_hull_meV_per_atom": 24}, "notes_on_the_results": {"notes": ["By their coarse meshes of k-points, the list's energies can be several meV off.", "The magnetic order is undecided, since the lowest states are too close to rank with confidence. One of them has opposed spins and no net moment, and the values are for another.", "This is the lowest state found from 28 collinear starts. The list's distances and energies, per La, are from rougher runs with fewer k-points, on the structure relaxed from parallel spins. With the full k-points, and relaxed only where that promised a gain, the best other state lies 2.3 meV per La higher. The list leaves out further states, from +6.0 up."]}}